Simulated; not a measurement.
{"formula": "BiCuIrO6", "space_group": "Pc", "property": "Bader charges", "method": {"name": "r²SCAN+U (U = 3 eV on Cu), with Bader's analysis of the density", "program": "our DFT code", "known_error": "In our tests on over 100 crystals, our DFT code's and VASP's mean charges of an element differed by 0.01 e in the median, and by about 0.3 e at most, in perchlorates, where our DFT code's match a calculation with all the electrons."}, "notes": ["Sites are numbered by element in the order of the structure's list, and are given only where an element's atoms differ by 0.05 e or more.", "A Bader charge is not an oxidation state: in a salt it's usually smaller, and in an alloy it also counts how the atoms share the space.", "Our own script averages the atoms' charges, and gives any maximum of the density on a bond between two like atoms of a non-metal or metalloid to those atoms.", "The values leave out spin–orbit coupling.", "The remaining notes are on the crystal's structure and ground state.", "The ground state's band edges weren't searched for again with spin–orbit coupling, so its gap with that may be too wide. The ground state's two gaps alone don't show whether spin–orbit coupling has inverted the bands.", "The magnetic orders were compared without spin–orbit coupling, which is strong on Ir, and can change which is lowest.", "r²SCAN+U can choose the wrong magnetic order, or give one to a crystal that really has none.", "Where Cu is beyond divalent, the gap and the moments can be false: r²SCAN with a U gave both to LaCuO₃, whose films are paramagnetic metals (Wang et al., arXiv:2504.07369, 2025).", "With a U, an order of the d orbitals can distort a crystal far more than it really does."], "caution": "The crystal's structure or ground state is in some doubt; see the notes after the results.", "structure": {"cell": {"a": 4.689, "b": 4.681, "c": 10.601, "beta": 114.64}, "sites": [["Bi", "2a", 0, 0.234, 0], ["Cu", "2a", 0.333, 0.2557, 0.3317], ["Ir", "2a", 0.6607, 0.2663, 0.6679], ["O", "2a", 0.321, 0.0897, 0.5011], ["O", "2a", 0.3635, 0.4456, 0.1735], ["O", "2a", 0.6166, 0.0583, 0.8177], ["O", "2a", 0.6778, 0.4632, 0.5097], ["O", "2a", 0.9488, 0.0147, 0.1664], ["O", "2a", 0.9945, 0.4567, 0.8189]], "relaxed_in": "r²SCAN+U (U = 3 eV on Cu)", "starting_structure": "a calculated one from the Alexandria database"}, "values": {"mean_charges_e": {"Bi": 2.48, "Cu": 1.34, "Ir": 2.17, "O": -1.0}, "charges_of_unlike_sites_e": {"O1": -1.03, "O2": -1.03, "O3": -0.97, "O4": -1.02, "O5": -0.98, "O6": -0.96}, "mean_basin_volumes_Å3": {"Bi": 13.6, "Cu": 8.8, "Ir": 11.2, "O": 12.0}}, "ground_state": {"method": "r²SCAN+U", "program": "our DFT code", "energy_above_hull_meV_per_atom": 29, "magnetic_order": "antiferromagnetic"}, "notes_on_the_results": {"notes": ["The remaining notes are on the crystal's structure and ground state.", "The crystal's relaxation began in space group P4_2nm with 18 atoms in the primitive cell, and didn't keep that symmetry.", "The crystal has moments on Ir, which has no U, and in our tests on such compounds so narrow a gap in r²SCAN+U was typically a seventh of HSE06's."]}, "run_times": {"this_property": ["Our DFT code, r²SCAN+U single point with Bader charges (36 atoms, 256 k-points, spin-polarised): 5.5 min on 16 vCPUs (Intel Xeon)."]}}